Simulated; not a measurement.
{"formula": "Nb7Ru6B8", "space_group": "P6/m", "property": "Bader charges", "method": {"name": "r²SCAN, with Bader's analysis of the density", "program": "our DFT code", "known_error": "In our tests on over 100 crystals, our DFT code's and VASP's mean charges of an element differed by 0.01 e in the median, and by about 0.3 e at most, in perchlorates, where our DFT code's match a calculation with all the electrons."}, "notes": ["Sites are numbered by element in the order of the structure's list, and are given only where an element's atoms differ by 0.05 e or more.", "A Bader charge is not an oxidation state: in a salt it's usually smaller, and in an alloy it also counts how the atoms share the space.", "Our own script averages the atoms' charges, and gives any maximum of the density on a bond between two like atoms of a non-metal or metalloid to those atoms.", "Electrons between the atoms, as in an electride, count as an atom's unless the density has a maximum there."], "structure": {"cell": {"a": 9.548, "c": 3.111}, "sites": [["Nb", "1a", 0, 0, 0], ["Nb", "6j", 0.0863, 0.3629, 0], ["Ru", "6k", 0.1543, 0.6404, 0.5], ["B", "2c", "1/3", "2/3", 0], ["B", "6k", 0.0653, 0.8467, 0.5]], "relaxed_in": "r²SCAN", "starting_structure": "a calculated one from the Materials Project"}, "values": {"mean_charges_e": {"Nb": 1.4, "Ru": -0.58, "B": -0.79}, "charges_of_unlike_sites_e": {"Nb1": 1.47, "Nb2": 1.39, "B1": -0.37, "B2": -0.93}, "mean_basin_volumes_Å3": {"Nb": 11.8, "Ru": 15.7, "B": 8.6}}, "ground_state": {"method": "r²SCAN", "program": "our DFT code", "energy_above_hull_meV_per_atom": 0, "magnetic_order": "none"}, "run_times": {"this_property": ["Our DFT code, r²SCAN single point with Bader charges (21 atoms, 432 k-points): 16 s on 16 vCPUs (AMD EPYC)."]}}